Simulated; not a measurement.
{"formula": "NiPt3", "space_group": "Pmmm", "property": "relaxed structure and formation energy", "method": {"name": "r²SCAN", "program": "dft", "known_error": "On magnetic metals in our tests, it missed measured formation enthalpies by 0.08 eV per atom and volumes by 2% on average. Its competing phases and elements may have used one too. Put on one zero, their energies agreed within 0.13 meV per atom in nine of ten, but about one magnetic run in fifty ended in another state."}, "notes": ["A learned potential took the relaxation's first steps, and DFT finished it. No distortion of lower symmetry was looked for, except any that an order of spins or orbitals brings, so the crystal may be unstable against one.", "The values with spin–orbit coupling rest on a further run, with no atom moved and the spins started along c. All the others leave it out.", "The hull is built from a list of measured and predicted phases of these elements, in the same method. Most of those were relaxed by a learned potential and then loosely by DFT, which in a few left the potential's cell as it was.", "In our tests the cohesive energies of 22 transition metals missed by 0.4 eV per atom on average, and a compound carries its elements' errors in proportion.", "The states at the Fermi level are averaged over about 0.1 eV.", "A label such as Pt1 counts that element's sites, in the structure's order.", "The formation energy is relative to ferromagnetic fcc Ni and fcc Pt.", "r²SCAN can give a metal moments that are too large, or that the real one lacks, and can choose the wrong order."], "structure": {"cell": {"a": 2.739, "b": 3.799, "c": 5.514}, "sites": [["Ni", "1a", 0, 0, 0], ["Pt", "1c", 0, 0, 0.5], ["Pt", "2t", 0.5, 0.5, 0.239]], "relaxed_in": "r²SCAN", "before_relaxation": {"source": "a calculated one from the Alexandria database", "space_group": "Pmmm", "cell": {"a": 2.763, "b": 3.846, "c": 5.532}, "sites": [["Ni", "1a", 0, 0, 0], ["Pt", "1c", 0, 0, 0.5], ["Pt", "2t", 0.5, 0.5, 0.2402]]}}, "values": {"formation_energy_eV_per_atom": -0.054, "energy_above_hull_meV_per_atom": 47, "cohesive_energy_eV_per_atom": 5.48, "band_gap_eV": 0.0, "states_at_fermi_level_per_eV_per_atom": 1.04, "unenhanced_sommerfeld_coefficient_mJ_per_K2_per_mol_of_atoms": 2.46, "density_g_per_cm3": 18.64, "volume_Å3_per_atom": 14.35, "magnetic_order": "ferromagnetic", "kind_of_order_is_decided_in_this_method": true, "net_moment_μB_per_formula_unit": 2.08, "formation_energy_with_spin_orbit_eV_per_atom": -0.047, "band_gap_with_spin_orbit_eV": 0.0, "states_at_fermi_level_with_spin_orbit_per_eV_per_atom": 1.15, "dimensions_of_bonding": 3, "is_polar": false, "nearest_neighbours_Å": {"Pt–Pt": 2.64, "Ni–Pt": 2.69}, "neighbours": {"Ni": "10 Pt (8 at 2.69 and 2 at 2.76 Å) and 2 Ni at 2.74 Å [cuboctahedron]", "Pt1": "10 Pt (2 at 2.74 and 8 at 2.75 Å) and 2 Ni at 2.76 Å [cuboctahedron]", "Pt2": "8 Pt at 2.64 to 2.88 Å and 4 Ni at 2.69 Å [cuboctahedron]"}, "lowest_mixture_of_other_formulas": [{"formula": "Ni2Pt7", "space_group": "P-31m", "share_of_atoms": 0.75, "formation_energy_eV_per_atom": -0.093, "structure_is_from": "Alexandria"}, {"formula": "NiPt2", "space_group": "I4/mmm", "share_of_atoms": 0.25, "formation_energy_eV_per_atom": -0.125, "structure_is_from": "Alexandria"}], "energy_above_that_mixture_meV_per_atom": 47}, "notes_on_the_results": {"notes": ["Another structure of this formula, one built by analogy with a form of CoPt₃, in space group R-3m, lies 43 meV per atom below the crystal. That structure has a formation energy of −0.098 eV per atom and 14.4 Å³ per atom, and is listed with 4 atoms in its primitive cell. On its own mesh of k-points, that structure's gap is zero in r²SCAN."]}, "run_times": {"relaxation_and_ground_state": ["The learned potential PET-OMat, first guess at the structure, which DFT may not use (4 atoms): 9 s on 4 vCPUs (AMD EPYC).", "r²SCAN single point, 12 runs: from 8 s (4 atoms, 144 k-points, spin-polarised) to 31 s (8 atoms, 392 k-points, spin-polarised, light settings) on 4 vCPUs (AMD EPYC), summing to 3.6 min.", "r²SCAN single point, 12 runs (8 atoms, spin-polarised, light settings): from 6 s (350 k-points) to 17 s (384 k-points) on 16 vCPUs (AMD EPYC), summing to 2.4 min.", "r²SCAN relaxation, 9 runs (spin-polarised): from 19 s (4 atoms, 630 k-points, 5 steps) to 1.7 min (8 atoms, 1,728 k-points, 6 steps) on 16 vCPUs (AMD EPYC), summing to 5.2 min.", "r²SCAN single point, 6 runs (spin-polarised, light settings): from 24 s (4 atoms, 700 k-points) to 58 s (8 atoms, 400 k-points) on 4 vCPUs (AMD EPYC), summing to 3.8 min.", "r²SCAN single point with band energies (4 atoms, 3,456 k-points, bands at 590 k-points, spin-polarised): 23 s on 16 vCPUs (AMD EPYC).", "r²SCAN single point with density of states (4 atoms, 2,592 k-points, spin-polarised): 17 s on 16 vCPUs (AMD EPYC).", "r²SCAN+SOC single point with density of states (4 atoms, 2,592 k-points): 2.8 min on 16 vCPUs (AMD EPYC).", "Together these used 3.4 vCPU-hours."]}}